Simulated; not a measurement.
{"formula": "WS1.25Se0.75", "space_group": "P6_3/mmc", "property": "random alloy", "of": {"alloy": "W(S1-xSex)2", "x": 0.375}, "method": {"name": "r²SCAN+rVV10 on a special quasirandom cell of 108 atoms, at 0 K and without the entropy of mixing; the gap is HSE06's without spin–orbit coupling, self-consistent on one k-point, plus what a dense mesh adds in the end members, and with degenerate band edges averaged", "program": "The DFT code, and icet 4.0 for the arrangement", "known_error": "In our tests on 150 semiconductors to which it gave 1 to 4 eV, HSE06 missed the measured gap by 0.3 eV on average, and was up to about 1 eV too narrow in ionic ones; in 15 alloys, mostly of tetrahedral semiconductors, its bowing was 0.2 eV off on average."}, "notes": ["The gap with spin–orbit coupling is HSE06's, less the 0.06 eV that the coupling takes from the end members' gaps in r²SCAN+rVV10, in proportion.", "The distances are means over each shared site's 3 nearest atoms.", "The formation energy is relative to bcc W, trigonal Se and orthorhombic S₈.", "Our list of phases has no other structure of this formula, so none was compared.", "Coordinates of k are in the reciprocal axes of the conventional cell."], "values": {"band_gap_eV": 1.54, "band_gap_with_spin_orbit_eV": 1.48, "gap_type": "indirect", "valence_top_at": "Γ", "conduction_bottom_at": "near k = (0.17, 0.17, 0)", "least_direct_gap_eV": 2.11, "gaps_to_the_conduction_edge_at_other_points_eV": {"K": 1.7}, "bowing_at_this_x_eV": 0.02, "end_members_gaps_in_this_structure_eV": {"WS2": 1.57, "WSe2": 1.51}, "mixing_energy_meV_per_atom": 2.1, "interaction_parameter_eV_per_shared_site": 0.013, "formation_energy_eV_per_atom": -0.801, "density_g_per_cm3": 8.18, "volume_Å3_per_atom": 19.15, "volume_above_vegards_law_percent": 0.5, "mean_nearest_neighbour_distances_Å": {"W–S": 2.41, "W–Se": 2.53}}, "structure": {"cell": {"a": 3.216, "c": 12.828}, "sites": [["W", "2c", "1/3", "2/3", 0.25], [{"S": 0.625, "Se": 0.375}, "4f", "1/3", "2/3", 0.6251]], "relaxed_in": "r²SCAN+rVV10", "starting_structure": "one between the relaxed WS2 and WSe2, both begun in the structure of WS2, which is a measured one from the Crystallography Open Database"}, "ground_state": {"method": "r²SCAN+rVV10", "program": "dft", "energy_above_hull_meV_per_atom": 2}, "notes_on_the_results": {"notes": ["The structure is the supercell's average, in WS2's symmetry, and the atoms lie up to 0.17 Å from its sites. A learned potential took the relaxation's first steps, and DFT finished it."]}, "run_times": {"this_property": ["r²SCAN+rVV10 single point, 5 runs (6 atoms): from 3 s (72 k-points) to 26 s (98 k-points, spin-polarised) on 4 vCPUs, summing to 63 s.", "r²SCAN+rVV10 relaxation, 5 runs (6 atoms): from 14 s (98 k-points, 2 steps) to 48 s (98 k-points, 11 steps) on 4 vCPUs, summing to 2.6 min.", "r²SCAN+rVV10 relaxation (108 atoms, 2×2×2 k-mesh, 6 steps): 15 min on 16 vCPUs (AMD EPYC).", "r²SCAN+rVV10 single point with band energies, 7 runs (6 atoms): from 7 s (98 k-points, bands at 79 k-points) to 13 s (98 k-points, bands at 70 k-points) on 4 vCPUs, summing to 66 s.", "r²SCAN+rVV10 single point with band energies (108 atoms, 1 k-point, bands at 5 k-points): 3.6 min on 16 vCPUs (AMD EPYC).", "r²SCAN+rVV10+SOC single point with band energies, 3 runs (6 atoms): from 15 s (72 k-points, bands at 10 k-points) to 47 s (18 k-points, bands at 3 k-points) on 4 vCPUs, summing to 87 s.", "The learned potential PET-MAD, first guess at the structure, which DFT may not use (6 atoms): 12 s on 4 vCPUs (Intel Xeon).", "The learned potential PET-MAD, relaxations of the shaken end members, with the choice of their supercell (108 atoms): 31 s on 4 vCPUs (Intel Xeon).", "HSE06 single point with band energies, 4 runs (6 atoms, bands at 3 k-points): from 12 s to 66 s (both of those: 18 k-points) on 16 vCPUs (AMD EPYC), summing to 2.0 min.", "icet and the learned potential PET-MAD, search for a special quasirandom structure, and its relaxation to start DFT from (108 atoms): 37 s on 4 vCPUs (Intel Xeon).", "HSE06 single point with unfolded bands (108 atoms, 1 k-point, bands at 3 k-points): 18 min on 32 vCPUs (AMD EPYC).", "Together these used 16 vCPU-hours.", "Of these, the runs added for a random alloy's supercell used 16 vCPU-hours.", "Its runs, timed or not, include those on its pure end members."]}}